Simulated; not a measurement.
{"formula": "La2SnSi2", "space_group": "P4/mbm", "property": "optical response and colour of a metal", "method": {"name": "r²SCAN", "program": "dft", "known_error": "In our tests on 21 metals, its reflectance near 633 nm missed the measured one by 4 percentage points in the median, but by 19 to 28 in copper, TiN and AuAl₂, and in an earlier test by 38 in VN."}, "notes": ["The spectrum is that of independent particles, without local fields or spin–orbit coupling. The free electrons' damping isn't calculated, but taken as 0.1 eV. The transitions between bands are smeared by 0.1 eV, and their lifetimes, which would smooth peaks and dips, are left out.", "A reflectance is a flat surface's at normal incidence, and the colour is that of its mirror reflection in daylight. They and ε are means over polarisations. The film is free-standing and has that mean ε, and the sunlight is AM1.5G. The sphere is far smaller than the wavelength, and a value for a range is a mean over photon energy.", "r²SCAN misplaces the f levels of La, so the transitions from or to them are unreliable.", "The lowest plasmon is taken as the first energy at which ε₁ rises through zero with an ε₂ under 2, or under 5 if that zero is sharp. The strongest peak of energy loss can lie far higher. Over 8 eV ε₁ often grazes zero, so the plasmon can be many eV wide, and another zero could have counted. Its energy hasn't been tested against measurement."], "caution": "The crystal's structure or ground state is in some doubt; see the notes after the results.", "structure": {"cell": {"a": 7.554, "c": 4.499}, "sites": [["La", "4g", 0.1816, 0.6816, 0], ["Sn", "2b", 0, 0, 0.5], ["Si", "4h", 0.3893, 0.8893, 0.5]], "relaxed_in": "r²SCAN", "starting_structure": "a calculated one, made by putting other elements into a structure from the Materials Project or the Crystallography Open Database and relaxing it with the learned potential PET-OMat"}, "values": {"unscreened_plasma_energy_of_free_electrons_eV": 3.16, "least_unscreened_plasma_energy_over_polarisations_eV": 3.08, "polarisation_of_plasmon_and_onset": "none, as they are those of the mean ε", "lowest_plasmon_eV": 13.46, "interband_onset_eV": null, "reflectance_percent": {"450 nm": 53, "550 nm": 54, "633 nm": 52, "650 nm": 53}, "permittivity_at_633_nm": {"ε1": 0.35, "ε2": 21}, "interband_ε2": {"0.5 eV": 46, "0.75 eV": 34, "1 eV": 39, "1.25 eV": 35, "1.5 eV": 33, "2 eV": 21, "3 eV": 14, "5 eV": 8.3}, "colour_CIELAB": {"L*": 78, "a*": 0, "b*": 1, "C*": 2}, "sunlight_absorbed_by_an_opaque_piece_percent": 42, "daylight_through_a_10_nm_film_percent": 22, "width_of_hyperbolic_range_eV": 0.0, "absorption_of_a_small_sphere_in_water_um2_per_um3": {"400 to 700 nm": 14, "700 to 1350 nm": 5.4}, "mean_interband_ε2_from_800_to_2500_nm": 37}, "ground_state": {"method": "r²SCAN", "program": "dft", "energy_above_hull_meV_per_atom": 41, "magnetic_order": "none"}, "notes_on_the_results": {"notes": ["The free electrons' plasma energy is 3.16 eV (3.1 across c and 3.3 along c). The mean ε₁ first rises through zero at 0.66 eV, but with an ε₂ of 38 that is too damped to count as a plasmon. The lowest zero that is sharp, or has little loss, is the plasmon at 13.46 eV.", "The mean ε₂ of the transitions between bands is already over 1 at 0.3 eV, the lowest energy that is looked at, so no onset is given. A clear window, in which it stays under 1 just above the plasmon, is looked for only where the plasmon lies under 5 eV.", "At 633 nm, by axis, ε is −1.6 + 25i across c and 4.2 + 11i along c. Depending on the polarisation, it reflects 59% across c and 39% along c, a contrast of 19 points by the unrounded values.", "The absorption of a small sphere of it in water has no strong, clear peak between 0.5 and 5 eV, but rises to 62 μm² per μm³ by 5 eV. The sphere's plasmon needs ε₁ near −3.5 and a small ε₂.", "From 1.66 eV to 4.57 eV, ε₁ is negative for one polarisation and positive for another, and that is the widest of several such stretches. But to count as hyperbolic it has to be larger in size than ε₂ in both, and no such range is 0.05 eV wide. Within that stretch it comes nearest at 2.44 eV, where ε is −5.7 + 20i across c and 4.3 + 12i along c.", "The remaining notes are on the crystal's structure and ground state.", "Another structure of this formula, one from Alexandria in space group Cmmm, lies 32 meV per atom below the crystal."]}, "run_times": {"this_property": ["r²SCAN single point with independent-particle optics (10 atoms, 224 k-points, 112-point k-mesh for the optics, 165 bands, k·p interpolation between the k-points): 85 s on 4 vCPUs (Intel Xeon)."]}}